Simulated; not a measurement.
{"formula": "Sc4Mg5Pd2", "space_group": "P2/m", "property": "plasma frequency and Fermi velocity", "method": {"name": "r²SCAN", "program": "The DFT code and BoltzTraP2 26.3.1", "known_error": "In our tests on 28 metals, its plasma frequencies missed the measured ones by 13% in the median and were mostly too high, most of all in the magnets Fe and FeSn, at 1.7 and 2.6 times the measured."}, "notes": ["BoltzTraP2 interpolated the bands from 1708 irreducible k-points. The sums over the Fermi surface are at 300 K, without spin–orbit coupling. The plasma frequency is Drude's, unscreened. All electrons are taken to have one mean free path λ, which isn't calculated. Correlations that make electrons heavier are left out."], "values": {"plasma_frequency_eV": 3.16, "rms_fermi_velocity_1e5_m_per_s": 3.46, "resistivity_times_mean_free_path_1e-16_ohm_m2": 18.6, "lowest_plasma_frequency_eV": 2.84, "highest_plasma_frequency_eV": 3.69, "resistivity_times_mean_free_path_along_best_axis_1e-16_ohm_m2": 15.0, "resistivity_times_mean_free_path_along_worst_axis_1e-16_ohm_m2": 22.5}, "structure": {"cell": {"a": 7.718, "b": 3.308, "c": 9.551, "beta": 92.72}, "sites": [["Sc", "2m", 0.2929, 0, 0.5542], ["Sc", "2m", 0.3309, 0, 0.1468], ["Mg", "1b", 0, 0.5, 0], ["Mg", "2n", 0.0463, 0.5, 0.3304], ["Mg", "2n", 0.3179, 0.5, 0.8488], ["Pd", "2n", 0.4292, 0.5, 0.3567]], "relaxed_in": "r²SCAN", "starting_structure": "a calculated one from the Alexandria database"}, "ground_state": {"method": "r²SCAN", "program": "dft", "energy_above_hull_meV_per_atom": 51, "magnetic_order": "none"}, "notes_on_the_results": {"notes": ["The plasma frequency is 3.69 eV along b, 2.87 at 10° from a and 2.84 at 10° from the normal to the ab plane, with a root mean square of 3.16. On their own k-mesh, these sums have 0.70 states per eV and atom at the Fermi level.", "The resistivity times λ is 15.0 × 10⁻¹⁶ Ω m² along b, 20.1 at 23° from the normal to the bc plane and 22.5 at 15° from [10−1], with a harmonic mean of 18.6."]}, "run_times": {"this_property": ["r²SCAN single point with band energies, 8 runs (11 atoms, 180 k-points): from 10 s (bands at 320 k-points) to 24 s (bands at 854 k-points) on 16 vCPUs (AMD EPYC), summing to 2.2 min.", "BoltzTraP2, band interpolation and Boltzmann transport, 4 runs (11 atoms): from 2 s (9 bands, 88 irreducible k-points) to 13 s (10 bands, 1,708 irreducible k-points) on 4 vCPUs (Intel Xeon), summing to 23 s.", "Together these used 36 vCPU-minutes."]}}